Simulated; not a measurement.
{"property": "adsorption energy", "adsorbate": "SiH2Cl2", "adsorbate_name": "dichlorosilane", "adsorbate_formula": "H2Cl2Si", "surface": "a free monolayer of h-BN", "series": ["Adsorption of the chlorosilanes on a free monolayer of h-BN, changing the number of Cl", "Adsorption of the disubstituted silanes, SiH2X2, on a free monolayer of h-BN, changing the group X", "Adsorption of SiH2Cl2 on layered materials, changing the material"], "definition": "The energy of the slab with one adsorbate, less those of the relaxed clean slab and the free adsorbate, so that a negative one means binding. It has no zero-point, thermal or spin–orbit term.", "method": "Plane-wave PAW DFT, with a dipole correction and Gaussian smearing of 0.01 eV, extrapolated to none. r²SCAN+rVV10 relaxed the slabs at a cutoff of 570 eV with the Γ point. rev-vdW-DF2, RPBE-D3, HSE06-D3 and ωB97M-V are self-consistent single points on those structures, at 510 eV (570 for ωB97M-V). D3 is the dftd3 library's, with zero damping for RPBE and Becke–Johnson damping for HSE06. The free adsorbate is in a box, at Γ. The DFT code's cutoffs are the middle of a smooth edge, and its single points have its search for lower electronic states. The slab's runs have no spin, and that with the adsorbate was tested for a magnetic state.", "slab": "The sheet has the bulk crystal's lattice, and one atom is held so that it can't drift. Its cell has 25 B and 25 N, and one adsorbate on one side, which is 0.74 per nm².", "search": "The learned potential PET-MAD with D3 proposed poses from 80 starts and 48 further moves. DFT took a few steps in 10 trials, and went on to relax 4. The search was for the whole molecule, and didn't look for its reactions, whose products may lie much lower. Starts were put in contact, so a barrier may lie between the gas and a structure here.", "known_errors": "Against 9 measured energies of hydrocarbons, N₂ and CO on graphite or graphene, r²SCAN+rVV10 passed our check. It missed them by 0.01 eV on average (3% of their mean), and changes between like cases by 0.02 eV (7%). The other methods' errors in the energies were 6% in rev-vdW-DF2 and 6% in RPBE-D3. None of those adsorbates had Cl or Si, so this case counts as unchecked. In 76 adsorptions of molecules on silicon and, less often, its oxide and nitride, mostly weak ones, the mean differences from our values corrected to CCSD(T) were 8% (0.05 eV) for r²SCAN+rVV10, 10% for rev-vdW-DF2, 12% for ωB97M-V, 15% for RPBE-D3 and 17% for HSE06-D3. In 70 random cases, two searches that were at least as thorough as this one differed by over 0.05 eV in five (by up to 1.2 eV, or about 50%), and in a sixth only one of them found a minimum with the molecule whole. So a lower structure is missed in a few per cent or more. In 25 cases, 1.3 to 2 times the area moved the energy by 0.02 eV on average (1%), and 0.19 at most. In 27 cases on nine crystalline faces, a slab half as thick again moved it by 0.01 eV on average (1%) and 0.08 at most, but on rutile TiO₂(110) the thickness moved it by up to 0.3 eV (12%).", "adsorption_energy_eV": {"r²SCAN+rVV10": -0.31, "rev-vdW-DF2": -0.3, "RPBE-D3": -0.3, "HSE06-D3": -0.38, "ωB97M-V": -0.37}, "agreement": "The 5 functionals agree on the sign. They span 0.08 eV, or 26% of r²SCAN+rVV10's value.", "in_r²SCAN+rVV10": {"geometry": {"about": "A bond here is a distance within 0.4 Å of the sum of two covalent radii, or 0.3 Å with H.", "binding": "No atom of it is within bonding distance of the surface, and it has no ordinary hydrogen bond.", "pair_that_comes_nearest_to_a_bond_ang": {"adsorbate Cl to surface B": 3.52}, "height_of_its_lowest_Cl_over_the_outermost_B_and_N_ang": 3.35, "its_most_changed_bonds_free_and_adsorbed_ang": {"Si–Cl": [[2.04, 2.043], [2.04, 2.042]], "Si–H": [[1.473, 1.474], [1.473, 1.473]]}, "largest_move_in_the_slab_but_for_H_ang": {"N": 0.03}, "shortest_distance_to_its_periodic_images_ang": 9.16}, "parts_of_the_energy_eV": {"straining_the_slab": 0.0, "straining_the_adsorbate": 0.0, "joining_the_two_in_those_shapes": -0.31}, "rVV10's_term_within_the_whole_eV": -0.2, "bader_charges_e": {"net_on_the_adsorbate's_atoms": 0.0}, "dipole_of_the_free_adsorbate_debye": 1.12, "shift_of_the_vacuum_level_on_adsorption_eV": -0.08, "vibrations": {"about": "Harmonic and unscaled. The slab is fixed. Modes against the surface are rough, and those under 100 cm⁻¹ aren't listed.", "free_per_cm": [2277, 2264, 956, 874, 713, 596, 584, 522, 186], "adsorbed_per_cm": [2277, 2262, 953, 865, 709, 596, 575, 519, 186], "change_of_zero_point_energy_on_adsorption_eV": 0.01}, "structure": {"about": "In Å, from the slab's nearest atom, with z along the outward normal.", "cell_ang": [[12.503, 0.0, 0.0], [-6.251, 10.828, 0.0], [0.0, 0.0, 21.0]], "adsorbate": ["Si 2.06 -1.21 3.69", "H 1.09 -0.63 2.74", "H 1.68 -0.98 5.09", "Cl 3.88 -0.35 3.36", "Cl 2.16 -3.22 3.37"], "nearest_atoms_of_the_slab": ["N 0.00 0.00 0.00", "B 1.25 0.72 0.00", "B 0.00 -1.44 0.00", "N 2.50 0.00 -0.02", "N 1.25 -2.17 -0.02", "B 2.50 -1.44 -0.02", "B 1.25 -3.61 -0.01", "B 3.75 0.72 0.00", "N 5.00 0.00 -0.01", "N 2.50 -4.33 -0.01", "B 5.00 -1.44 0.00", "B 3.75 -3.61 0.00", "N 3.75 -2.17 -0.01", "B -1.25 0.72 0.01"]}}, "orbital_levels_from_the_vacuum_eV": {"about": "A thin slab's edges differ from a thick crystal's, and may be those of either face. An empty level within 1.2 eV of the vacuum is left out.", "r²SCAN+rVV10": {"clean_slab_over_the_whole_zone": {"highest_filled": -6.03}, "free_adsorbate": {"highest_filled": -8.08}, "clean_slab_on_the_mesh": {"highest_filled": -6.44}, "with_the_adsorbate_on_the_mesh": {"highest_filled": -6.36, "shares_of_those_on_the_adsorbate": [0.0]}}, "HSE06": {"clean_slab_over_the_whole_zone": {"highest_filled": -6.57}, "free_adsorbate": {"highest_filled": -8.72}, "clean_slab_on_the_mesh": {"highest_filled": -7.0}, "with_the_adsorbate_on_the_mesh": {"highest_filled": -6.93, "shares_of_those_on_the_adsorbate": [0.0]}}}, "runs_below": "They are those on the slab with its adsorbate, and any that ran out of memory. The references' had like inputs, and are left out with their warnings. The first steps were stopped after six on purpose, which the DFT code can call a failure.", "run_times": ["search for poses with the learned potential PET-MAD-S 1.6.0 and D3 (55 atoms): 460 s on 16 vCPUs (AMD EPYC).", "r²SCAN+rVV10 first steps from several poses in the DFT code, 3 runs (55 atoms): 89 to 198 s each on 8 vCPUs (AMD EPYC).", "r²SCAN+rVV10 relaxation, 3 runs (55 atoms): 23 to 26 s each on 8 vCPUs (AMD EPYC).", "r²SCAN+rVV10 forces at displaced structures, for vibrations, in the DFT code (55 atoms): 760 s on 8 vCPUs (AMD EPYC).", "r²SCAN+rVV10 single point, 2 runs (55 atoms): 56 to 103 s each on 8 vCPUs (AMD EPYC).", "rev-vdW-DF2 and RPBE single points (55 atoms): 27 s on 8 vCPUs (AMD EPYC).", "HSE06 single point (55 atoms): 11 s on one H200.", "ωB97M-V single point (55 atoms): 21 s on one H200."]}